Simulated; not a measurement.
{"title": "Infrared bands before and after a step. First ligand exchange, on β-Si₃N₄(0001) with 6.0 NH₂ and 6.0 NH per nm²: Hf(NEtMe)₄ binds at N–H and loses NEtMe as HNEtMe", "sort": "first ligand exchange", "process": "Steps of this sort occur in a precursor's half-cycle of atomic layer deposition. These molecules and this surface are one of many combinations that were calculated for comparison, and need not be a working process.", "equation": "N–H* + Hf(NEtMe)₄ → N–Hf(NEtMe)₃* + HNEtMe", "notation": "A star marks what is bound to the surface. NEtMe is ethylmethylamido.", "surface": "β-Si₃N₄(0001) with 6.0 NH₂ and 6.0 NH per nm²", "molecules": ["Hf(NEtMe)₄, tetrakis(ethylmethylamido)hafnium (TEMAH)", "HNEtMe, ethylmethylamine"], "series": [{"series": "on several surfaces: Hf(NEtMe)₄ binds at X–H and loses NEtMe as HNEtMe", "what_changes": "the surface", "here": "β-Si₃N₄(0001) with 6.0 NH₂ and 6.0 NH per nm²"}, {"series": "on β-Si₃N₄(0001) with 6.0 NH₂ and 6.0 NH per nm²: M(NEtMe)₄ binds at N–H and loses NEtMe as HNEtMe", "what_changes": "the central atom M", "here": "Hf"}, {"series": "on β-Si₃N₄(0001) with 6.0 NH₂ and 6.0 NH per nm²: HfL₄ binds at N–H and loses L as HL", "what_changes": "the ligand L", "here": "NEtMe"}, {"series": "on β-Si₃N₄(0001) with 6.0 NH₂ and 6.0 NH per nm²: Hf(NEtMe)₄ loses one NEtMe after another, the first as it arrives from the gas", "what_changes": "the number of ligands already lost", "here": 0}], "method": {"structures": "The slab was cut from the bulk crystal, with five atomic planes. Its lowest layers are held at the bulk's places, and their cut bonds are capped with H. Its top was annealed with the learned potential PET-MAD-S 1.6, and r²SCAN+rVV10 then chose among several forms. The cell has r²SCAN+rVV10's own lattice constants. The crystal's own narrow channels run straight through the slab, to its held back. A learned potential (or in a few steps a rule) proposed the step's product, and r²SCAN+rVV10 in our DFT code relaxed it and the surface before the step. Lower forms may exist. The periodic cell is 13.16 by 13.16 Å at 120°, with about 10 Å of vacuum along z. For this record each method relaxed all but the 60 held atoms again, in that same cell, by our quasi-Newton optimiser on VASP's forces, to 0.015 eV/Å unless a doubt says otherwise.", "dft": "Plane-wave PAW DFT in VASP 6.6.1, with a cutoff of 520 eV, the Γ point alone, Gaussian smearing of 0.01 eV, a dipole correction, and no spin unless a note says so. A value is r²SCAN+rVV10's unless it names another method.", "vibrations": "Each method's force constants are from central differences of its forces, at ±0.03 Å, or ±0.015 Å for an H on C, N, O, F or another H. Only the atoms whose positions are listed move: the added and the reacting groups, some other groups whose bond to H the step stretches, shortens or turns, and some of the atoms that hold them. The others are held in place, and atoms that a translation of the slab relates share their constants.", "bands": "A band gathers nearby modes with one assignment, and gives their summed intensity and their mean wavenumber, weighted by the intensities of r²SCAN+rVV10's modes. Another method's modes, and those with every moving H replaced by D, are matched by overlap, and left out where that is poor. Modes under 300 cm⁻¹ aren't given, nor the slab's own, nor most that are dark because like groups move out of phase. A band's coupling is the kinetic energy that the held neighbours would have as free masses, as a share of its own. It's stated from 4%, where the band is less sure, and the band is left out from 8%, or from 30% for a ligand's own motion. Some that are given still lie among the slab's own phonons, and would mix with them.", "assignments": "Our code makes the assignments, by each bond's share of the potential energy and the bends' kinetic energies. Shares are rough for bends, and for bonds in a ring or a bridge, so a name with a share under half is unsure too. “On” lists a group's bonded neighbours, and a dash says nothing of a bond's order. Symmetric and antisymmetric compare a bridge's bonds to like atoms, and otherwise the like bonds of the atom that is named first. A skeletal bend changes the directions of the named atom's bonds to heavy atoms. Its share is scaled down above 1100 cm⁻¹, where such motion is mostly recoil. A group is called hydrogen-bonded if its H points towards a C, N, O or F within 2.2 Å, and weakly so within 2.6 Å. Those limits are 2.3 and 2.9 Å for a heavier chalcogen or halogen, and 1.8 and 2.05 Å for a hydride. A force constant is the Cartesian one between the bond's two atoms, along the bond, and not a valence one.", "intensities": "An intensity is the usual double-harmonic one, per mole of cells, for only the named directions of the field. The normal one is from the slope of the whole cell's dipole, so it includes the slab's screening, and is that for a field in the vacuum. That slope is found from the forces in fields of ±0.1 V/Å in PBEsol, and otherwise from the displacements. The in-plane one sums both directions, from PBEsol's Born charges by perturbation theory, with no dipole correction. These are rough on so few k-points, and what their sum misses zero by is taken off the slab's own heavy atoms. ", "anharmonicity": "“With anharmonicity” is an estimate for stretches of H, which takes each bond as a Morse oscillator whose exponent is from DFT's forces at ±0.06 Å, with one exponent for all of a carbon's H. It's rough for hydrogen-bonded groups."}, "known_errors": ["Against 27 measured bands of groups on oxides and nitrides, mostly as powders or films, r²SCAN+rVV10's wavenumbers (with anharmonicity for stretches of H, and otherwise harmonic) are a median 1.5% off, or 27 cm⁻¹, with 11 too high. 25 are within 6%, and the worst is 9% off. Of 24 differences of 20 cm⁻¹ or more between like bands, 19 have the right sign, and their median error is 60%. 2 more measured bands couldn't be matched with a calculated one. 1 hadn't finished, and couldn't turn the verdict. That missed our marks, which were a median of 2.5%, nine in ten within 6%, four signs in five, and differences to 50%.", "Intensities weren't checked on surfaces. In 21 measured bands of 8 small gases, r²SCAN+rVV10's are a median 18% off, and lie between 0.7 and 1.6 times the measured ones, which are themselves unsure by 10 to 20%.", "The former's intensities of over 10 km/mol changed by a median of under 1% (at most 87%).", "The former's intensities of over 10 km/mol changed by a median 3% (at most 25%).", "Wavenumbers are unscaled, and are for this one structure at rest, with its periodic images moving in phase. Overtones, Fermi resonances, line widths, temperature, other conformers and sites, and coupling to groups that are held are all left out."], "before_the_step": {"moving_atoms": "Si₅N₆H₁₁", "modes_given": "29 of 66", "bands": [{"assignment": "antisymmetric N–H stretch of weakly hydrogen-bonded NH₂ on Si", "at": "N134 N135 N143 N152 N153", "modes": 5, "harmonic_per_cm": {"r²SCAN+rVV10": 3600, "rev-vdW-DF2": 3491, "PBEsol": 3509}, "with_anharmonicity_per_cm": 3441, "harmonic_with_D_per_cm": 2654, "bond_Å": {"r²SCAN+rVV10": 1.011, "rev-vdW-DF2": 1.021, "PBEsol": 1.023}, "force_constant_eV_per_Å2": 41.8, "hydrogen_bond": "2.24 Å from H to N"}, {"assignment": "symmetric N–H stretch of weakly hydrogen-bonded NH₂ on Si", "at": "N134 N135 N143 N152 N153", "modes": 5, "harmonic_per_cm": {"r²SCAN+rVV10": 3498, "rev-vdW-DF2": 3392, "PBEsol": 3367}, "with_anharmonicity_per_cm": 3339, "harmonic_with_D_per_cm": 2529, "normal_intensity_km_per_mol": {"r²SCAN+rVV10": 0.0, "rev-vdW-DF2": 0.1, "PBEsol": 10}, "bond_Å": {"r²SCAN+rVV10": 1.011, "rev-vdW-DF2": 1.021, "PBEsol": 1.023}, "force_constant_eV_per_Å2": 41.8, "hydrogen_bond": "2.24 Å from H to N"}, {"assignment": "N–H stretch of weakly hydrogen-bonded NH on two Si", "at": "N105", "modes": 1, "harmonic_per_cm": {"r²SCAN+rVV10": 3394, "rev-vdW-DF2": 3261, "PBEsol": 3162}, "with_anharmonicity_per_cm": 3222, "harmonic_with_D_per_cm": 2480, "bond_Å": {"r²SCAN+rVV10": 1.021, "rev-vdW-DF2": 1.032, "PBEsol": 1.04}, "force_constant_eV_per_Å2": 38.2, "hydrogen_bond": "2.24 Å from H to N"}, {"assignment": "scissor of NH₂ on Si", "at": "N134 N135 N143 N152 N153", "modes": 5, "harmonic_per_cm": {"r²SCAN+rVV10": 1532, "rev-vdW-DF2": 1483, "PBEsol": 1445}, "range_per_cm": [1523, 1536], "by_field_per_cm": {"normal": 1536, "in_plane": 1524}, "harmonic_with_D_per_cm": 1151}, {"assignment": "bend of NH on two Si", "at": "N105", "modes": 1, "harmonic_per_cm": {"r²SCAN+rVV10": 1221, "rev-vdW-DF2": 1198, "PBEsol": 1196}, "harmonic_with_D_per_cm": 1052}, {"assignment": "antisymmetric Si–N stretch of NH on two Si", "at": "N105", "coupling_percent": 5, "modes": 1, "harmonic_per_cm": {"r²SCAN+rVV10": 948, "rev-vdW-DF2": 926, "PBEsol": 930}, "bond_Å": {"r²SCAN+rVV10": 1.709, "rev-vdW-DF2": 1.718, "PBEsol": 1.718}, "force_constant_eV_per_Å2": 20.4}, {"assignment": "rock of NH₂ on Si", "at": "N134 N135 N143 N152 N153", "modes": 5, "harmonic_per_cm": {"r²SCAN+rVV10": 877, "rev-vdW-DF2": 864, "PBEsol": 873}, "range_per_cm": [870, 909], "by_field_per_cm": {"normal": 899, "in_plane": 877}, "harmonic_with_D_per_cm": 701}, {"assignment": "Si–N stretch of NH₂ on Si", "at": "N134 N135 N143 N152 N153", "mixed_with": "motion of the slab's own bonds (14%)", "modes": 5, "harmonic_per_cm": {"r²SCAN+rVV10": 834, "rev-vdW-DF2": 809, "PBEsol": 824}, "range_per_cm": [824, 848], "by_field_per_cm": {"normal": 848, "in_plane": 831}, "harmonic_with_D_per_cm": 791, "bond_Å": {"r²SCAN+rVV10": 1.728, "rev-vdW-DF2": 1.741, "PBEsol": 1.732}, "force_constant_eV_per_Å2": 20.2}, {"assignment": "bend of NH on two Si", "at": "N105", "share_percent": 69, "modes": 1, "harmonic_per_cm": {"r²SCAN+rVV10": 780, "rev-vdW-DF2": 787}, "normal_intensity_km_per_mol": {"r²SCAN+rVV10": 0.2, "rev-vdW-DF2": 0.2}}], "strongest_left_out_for_their_coupling": ["wag of NH₂ on Si", "torsion of NH₂ on Si", "symmetric Si–N stretch of NH on two Si", "skeletal bend at Si on four N", "skeletal bend at NH on two Si"], "agreement": "rev-vdW-DF2's wavenumbers lie a mean 2.3% below r²SCAN+rVV10's, and it agrees on the order of 8 of 8 pairs of bands 20 to 200 cm⁻¹ apart. PBEsol's wavenumbers lie a mean 3.0% below r²SCAN+rVV10's, and it agrees on the order of 5 of 5 pairs of bands 20 to 200 cm⁻¹ apart.", "positions_Å": "Si86 1.54 9.81 11.77; Si87 1.54 17.40 11.77; Si89 3.90 11.62 11.77; Si92 1.14 12.76 11.77; Si93 1.14 20.35 11.77; N105 2.17 14.12 11.69; H129 2.93 14.07 12.37; N134 2.10 8.97 13.17; N135 2.10 16.57 13.17; H137 2.03 9.51 14.03; H138 2.03 17.11 14.03; H140 1.79 8.02 13.31; H141 1.79 15.62 13.31; N143 4.34 12.52 13.17; H147 3.91 12.20 14.03; H149 5.32 12.73 13.30; N152 0.14 12.69 13.17; N153 0.14 20.28 13.17; H155 0.64 12.48 14.03; H156 0.64 20.08 14.03; H158 -0.53 13.43 13.31; H159 -0.53 21.03 13.31"}, "after_the_step": {"moving_atoms": "HfSi₅C₉H₃₄N₉", "modes_given": "105 of 174", "bands": [{"assignment": "antisymmetric N–H stretch of weakly hydrogen-bonded NH₂ on Si", "at": "N153", "modes": 1, "harmonic_per_cm": {"r²SCAN+rVV10": 3595, "rev-vdW-DF2": 3485, "PBEsol": 3498}, "with_anharmonicity_per_cm": 3436, "harmonic_with_D_per_cm": 2650, "normal_intensity_km_per_mol": {"r²SCAN+rVV10": 0.1, "rev-vdW-DF2": 0.1, "PBEsol": 0.8}, "bond_Å": {"r²SCAN+rVV10": 1.011, "rev-vdW-DF2": 1.021, "PBEsol": 1.022}, "force_constant_eV_per_Å2": 41.8, "hydrogen_bond": "2.34 Å from H to N"}, {"assignment": "antisymmetric N–H stretch of NH₂ on Si", "at": "N135", "modes": 1, "harmonic_per_cm": {"r²SCAN+rVV10": 3569, "rev-vdW-DF2": 3459, "PBEsol": 3484}, "with_anharmonicity_per_cm": 3410, "harmonic_with_D_per_cm": 2628, "normal_intensity_km_per_mol": {"r²SCAN+rVV10": 0.2, "rev-vdW-DF2": 0.8, "PBEsol": 0.3}, "bond_Å": {"r²SCAN+rVV10": 1.013, "rev-vdW-DF2": 1.023, "PBEsol": 1.024}, "force_constant_eV_per_Å2": 41.2}, {"assignment": "antisymmetric N–H stretch of hydrogen-bonded NH₂ on Si", "at": "N152", "modes": 1, "harmonic_per_cm": {"r²SCAN+rVV10": 3567, "rev-vdW-DF2": 3461, "PBEsol": 3448}, "with_anharmonicity_per_cm": 3405, "harmonic_with_D_per_cm": 2621, "bond_Å": {"r²SCAN+rVV10": 1.011, "rev-vdW-DF2": 1.02, "PBEsol": 1.023}, "force_constant_eV_per_Å2": 41.6, "hydrogen_bond": "2.22 Å from H to N"}, {"assignment": "antisymmetric N–H stretch of NH₂ on Hf and Si", "at": "N143", "share_percent": 71, "mixed_with": "N–H stretch of weakly hydrogen-bonded NH on two Si (29%)", "modes": 1, "harmonic_per_cm": {"r²SCAN+rVV10": 3526, "rev-vdW-DF2": 3416, "PBEsol": 3431}, "with_anharmonicity_per_cm": 3367, "harmonic_with_D_per_cm": 2592, "bond_Å": {"r²SCAN+rVV10": 1.016, "rev-vdW-DF2": 1.026, "PBEsol": 1.027}, "force_constant_eV_per_Å2": 40.0}, {"assignment": "N–H stretch of weakly hydrogen-bonded NH on two Si", "at": "N105", "share_percent": 71, "mixed_with": "antisymmetric N–H stretch of NH₂ on Hf and Si (29%)", "modes": 1, "harmonic_per_cm": {"r²SCAN+rVV10": 3519, "rev-vdW-DF2": 3409, "PBEsol": 3407}, "with_anharmonicity_per_cm": 3357, "harmonic_with_D_per_cm": 2573, "bond_Å": {"r²SCAN+rVV10": 1.012, "rev-vdW-DF2": 1.022, "PBEsol": 1.024}, "force_constant_eV_per_Å2": 41.1, "hydrogen_bond": "2.22 Å from H to N"}, {"assignment": "N–H stretch of weakly hydrogen-bonded NH on Hf and Si", "at": "N134", "modes": 1, "harmonic_per_cm": {"r²SCAN+rVV10": 3514, "rev-vdW-DF2": 3402, "PBEsol": 3402}, "with_anharmonicity_per_cm": 3353, "harmonic_with_D_per_cm": 2567, "bond_Å": {"r²SCAN+rVV10": 1.014, "rev-vdW-DF2": 1.024, "PBEsol": 1.026}, "force_constant_eV_per_Å2": 41.0, "hydrogen_bond": "2.40 Å from H to N"}, {"assignment": "symmetric N–H stretch of weakly hydrogen-bonded NH₂ on Si", "at": "N153", "modes": 1, "harmonic_per_cm": {"r²SCAN+rVV10": 3503, "rev-vdW-DF2": 3394, "PBEsol": 3393}, "with_anharmonicity_per_cm": 3342, "harmonic_with_D_per_cm": 2533, "bond_Å": {"r²SCAN+rVV10": 1.011, "rev-vdW-DF2": 1.021, "PBEsol": 1.022}, "force_constant_eV_per_Å2": 41.7, "hydrogen_bond": "2.34 Å from H to N"}, {"assignment": "symmetric N–H stretch of NH₂ on Si", "at": "N135", "modes": 1, "harmonic_per_cm": {"r²SCAN+rVV10": 3481, "rev-vdW-DF2": 3375, "PBEsol": 3392}, "with_anharmonicity_per_cm": 3322, "harmonic_with_D_per_cm": 2518, "normal_intensity_km_per_mol": {"r²SCAN+rVV10": 0.8, "rev-vdW-DF2": 0.7, "PBEsol": 1.4}, "bond_Å": {"r²SCAN+rVV10": 1.013, "rev-vdW-DF2": 1.023, "PBEsol": 1.024}, "force_constant_eV_per_Å2": 41.2}, {"assignment": "symmetric N–H stretch of NH₂ on Hf and Si", "at": "N143", "modes": 1, "harmonic_per_cm": {"r²SCAN+rVV10": 3443, "rev-vdW-DF2": 3338, "PBEsol": 3351}, "with_anharmonicity_per_cm": 3285, "harmonic_with_D_per_cm": 2491, "normal_intensity_km_per_mol": {"r²SCAN+rVV10": 0.0, "rev-vdW-DF2": 0.0, "PBEsol": 0.0}, "bond_Å": {"r²SCAN+rVV10": 1.017, "rev-vdW-DF2": 1.027, "PBEsol": 1.028}, "force_constant_eV_per_Å2": 39.8}, {"assignment": "N–H stretch of hydrogen-bonded NH₂ on Si", "at": "N152", "modes": 1, "harmonic_per_cm": {"r²SCAN+rVV10": 3385, "rev-vdW-DF2": 3264, "PBEsol": 3254}, "with_anharmonicity_per_cm": 3205, "harmonic_with_D_per_cm": 2456, "bond_Å": {"r²SCAN+rVV10": 1.019, "rev-vdW-DF2": 1.03, "PBEsol": 1.033}, "force_constant_eV_per_Å2": 38.5, "hydrogen_bond": "2.13 Å from H to N"}, {"assignment": "C–H stretch of CH₃ on N", "at": "C200", "modes": 1, "harmonic_per_cm": {"r²SCAN+rVV10": 3112, "rev-vdW-DF2": 3033, "PBEsol": 3037}, "with_anharmonicity_per_cm": 2973, "harmonic_with_D_per_cm": 2299, "normal_intensity_km_per_mol": {"r²SCAN+rVV10": 2.8, "rev-vdW-DF2": 2.0, "PBEsol": 1.1}, "in_plane_intensity_km_per_mol": {"PBEsol": 3.3}, "bond_Å": {"r²SCAN+rVV10": 1.09, "rev-vdW-DF2": 1.098, "PBEsol": 1.101}, "force_constant_eV_per_Å2": 30.2}, {"assignment": "antisymmetric C–H stretch of CH₃ on C", "at": "C173 C185 C197", "modes": 6, "harmonic_per_cm": {"r²SCAN+rVV10": 3086, "rev-vdW-DF2": 3002, "PBEsol": 3020}, "range_per_cm": [3073, 3102], "by_field_per_cm": {"normal": 3094, "in_plane": 3084}, "with_anharmonicity_per_cm": 2956, "harmonic_with_D_per_cm": 2284, "normal_intensity_km_per_mol": {"r²SCAN+rVV10": 32, "rev-vdW-DF2": 30, "PBEsol": 22}, "in_plane_intensity_km_per_mol": {"PBEsol": 150}, "bond_Å": {"r²SCAN+rVV10": 1.094, "rev-vdW-DF2": 1.102, "PBEsol": 1.104}, "force_constant_eV_per_Å2": 29.6}, {"assignment": "C–H stretch of CH₃ on N", "at": "C188", "modes": 1, "harmonic_per_cm": {"r²SCAN+rVV10": 3070, "rev-vdW-DF2": 2995, "PBEsol": 2997}, "with_anharmonicity_per_cm": 2942, "harmonic_with_D_per_cm": 2266, "normal_intensity_km_per_mol": {"r²SCAN+rVV10": 2.1, "rev-vdW-DF2": 1.9, "PBEsol": 1.5}, "in_plane_intensity_km_per_mol": {"PBEsol": 25}, "bond_Å": {"r²SCAN+rVV10": 1.094, "rev-vdW-DF2": 1.102, "PBEsol": 1.105}, "force_constant_eV_per_Å2": 29.2}, {"assignment": "antisymmetric C–H stretch of CH₃ on N", "at": "C176", "modes": 1, "harmonic_per_cm": {"r²SCAN+rVV10": 3052, "rev-vdW-DF2": 2977, "PBEsol": 2985}, "with_anharmonicity_per_cm": 2914, "harmonic_with_D_per_cm": 2257, "normal_intensity_km_per_mol": {"r²SCAN+rVV10": 0.4, "rev-vdW-DF2": 0.0, "PBEsol": 0.1}, "in_plane_intensity_km_per_mol": {"PBEsol": 20}, "bond_Å": {"r²SCAN+rVV10": 1.096, "rev-vdW-DF2": 1.103, "PBEsol": 1.106}, "force_constant_eV_per_Å2": 28.9}, {"assignment": "C–H stretch of CH₂ on C and N", "at": "C174 C198", "modes": 2, "harmonic_per_cm": {"r²SCAN+rVV10": 3042, "rev-vdW-DF2": 2964, "PBEsol": 2968}, "with_anharmonicity_per_cm": 2908, "harmonic_with_D_per_cm": 2241, "normal_intensity_km_per_mol": {"r²SCAN+rVV10": 7.1, "rev-vdW-DF2": 5.4, "PBEsol": 4.9}, "in_plane_intensity_km_per_mol": {"PBEsol": 40}, "bond_Å": {"r²SCAN+rVV10": 1.094, "rev-vdW-DF2": 1.103, "PBEsol": 1.105}, "force_constant_eV_per_Å2": 28.7}, {"assignment": "symmetric C–H stretch of CH₃ on C", "at": "C173 C185 C197", "modes": 3, "harmonic_per_cm": {"r²SCAN+rVV10": 3007, "rev-vdW-DF2": 2931, "PBEsol": 2940}, "range_per_cm": [3003, 3011], "by_field_per_cm": {"normal": 3011, "in_plane": 3006}, "with_anharmonicity_per_cm": 2878, "harmonic_with_D_per_cm": 2161, "normal_intensity_km_per_mol": {"r²SCAN+rVV10": 25, "rev-vdW-DF2": 19, "PBEsol": 17}, "in_plane_intensity_km_per_mol": {"PBEsol": 97}, "bond_Å": {"r²SCAN+rVV10": 1.094, "rev-vdW-DF2": 1.103, "PBEsol": 1.104}, "force_constant_eV_per_Å2": 29.5}, {"assignment": "C–H stretch of CH₃ on N", "at": "C200", "modes": 1, "harmonic_per_cm": {"r²SCAN+rVV10": 2986, "rev-vdW-DF2": 2903, "PBEsol": 2910}, "with_anharmonicity_per_cm": 2847, "harmonic_with_D_per_cm": 2202, "normal_intensity_km_per_mol": {"r²SCAN+rVV10": 36, "rev-vdW-DF2": 39, "PBEsol": 37}, "in_plane_intensity_km_per_mol": {"PBEsol": 8.0}, "bond_Å": {"r²SCAN+rVV10": 1.099, "rev-vdW-DF2": 1.108, "PBEsol": 1.11}, "force_constant_eV_per_Å2": 27.6}, {"assignment": "antisymmetric C–H stretch of CH₃ on N", "at": "C176 C188", "modes": 2, "harmonic_per_cm": {"r²SCAN+rVV10": 2956, "rev-vdW-DF2": 2872, "PBEsol": 2885}, "range_per_cm": [2942, 2970], "by_field_per_cm": {"normal": 2943, "in_plane": 2967}, "with_anharmonicity_per_cm": 2823, "harmonic_with_D_per_cm": 2185, "normal_intensity_km_per_mol": {"r²SCAN+rVV10": 36, "rev-vdW-DF2": 36, "PBEsol": 25}, "in_plane_intensity_km_per_mol": {"PBEsol": 41}, "bond_Å": {"r²SCAN+rVV10": 1.102, "rev-vdW-DF2": 1.111, "PBEsol": 1.113}, "force_constant_eV_per_Å2": 27.0}, {"assignment": "symmetric C–H stretch of CH₃ on N", "at": "C176", "mixed_with": "C–H stretch of CH₂ on C and N (19%)", "modes": 1, "harmonic_per_cm": {"r²SCAN+rVV10": 2920, "rev-vdW-DF2": 2842, "PBEsol": 2845}, "with_anharmonicity_per_cm": 2780, "harmonic_with_D_per_cm": 2098, "normal_intensity_km_per_mol": {"r²SCAN+rVV10": 97, "rev-vdW-DF2": 80, "PBEsol": 83}, "in_plane_intensity_km_per_mol": {"PBEsol": 24}, "bond_Å": {"r²SCAN+rVV10": 1.103, "rev-vdW-DF2": 1.112, "PBEsol": 1.114}, "force_constant_eV_per_Å2": 26.8}, {"assignment": "C–H stretch of CH₃ on N", "at": "C188 C200", "share_percent": 80, "mixed_with": "symmetric C–H stretch of CH₂ on C and N (18%)", "modes": 2, "harmonic_per_cm": {"r²SCAN+rVV10": 2903, "rev-vdW-DF2": 2824, "PBEsol": 2833}, "range_per_cm": [2895, 2906], "with_anharmonicity_per_cm": 2765, "harmonic_with_D_per_cm": 2096, "normal_intensity_km_per_mol": {"r²SCAN+rVV10": 1.1, "rev-vdW-DF2": 2.5, "PBEsol": 13}, "in_plane_intensity_km_per_mol": {"PBEsol": 300}, "bond_Å": {"r²SCAN+rVV10": 1.105, "rev-vdW-DF2": 1.114, "PBEsol": 1.116}, "force_constant_eV_per_Å2": 26.3}, {"assignment": "C–H stretch of CH₂ on C and N", "at": "C174 C186 C198", "mixed_with": "C–H stretch of CH₃ on N (13%)", "modes": 4, "harmonic_per_cm": {"r²SCAN+rVV10": 2885, "rev-vdW-DF2": 2800, "PBEsol": 2805}, "range_per_cm": [2861, 2907], "with_anharmonicity_per_cm": 2748, "harmonic_with_D_per_cm": 2110, "normal_intensity_km_per_mol": {"r²SCAN+rVV10": 24, "rev-vdW-DF2": 28, "PBEsol": 22}, "in_plane_intensity_km_per_mol": {"PBEsol": 710}, "bond_Å": {"r²SCAN+rVV10": 1.108, "rev-vdW-DF2": 1.117, "PBEsol": 1.119}, "force_constant_eV_per_Å2": 25.5}, {"assignment": "scissor of NH₂ on Hf and Si", "at": "N143", "modes": 1, "harmonic_per_cm": {"r²SCAN+rVV10": 1573, "rev-vdW-DF2": 1531, "PBEsol": 1505}, "harmonic_with_D_per_cm": 1167}, {"assignment": "scissor of NH₂ on Si", "at": "N135 N152 N153", "modes": 3, "harmonic_per_cm": {"r²SCAN+rVV10": 1545, "rev-vdW-DF2": 1498, "PBEsol": 1467}, "range_per_cm": [1535, 1559], "harmonic_with_D_per_cm": 1154}, {"assignment": "antisymmetric deformation of CH₃ on C", "at": "C173 C185 C197", "share_percent": 61, "mixed_with": "antisymmetric deformation of CH₃ on N (18%); scissor of CH₂ on C and N (14%)", "modes": 7, "harmonic_per_cm": {"r²SCAN+rVV10": 1481, "rev-vdW-DF2": 1438, "PBEsol": 1413}, "range_per_cm": [1466, 1499], "by_field_per_cm": {"normal": 1488, "in_plane": 1479}, "harmonic_with_D_per_cm": 1068, "normal_intensity_km_per_mol": {"r²SCAN+rVV10": 15, "rev-vdW-DF2": 13, "PBEsol": 24}, "in_plane_intensity_km_per_mol": {"PBEsol": 47}}, {"assignment": "antisymmetric deformation of CH₃ on N", "at": "C176 C188 C200", "share_percent": 58, "mixed_with": "antisymmetric deformation of CH₃ on C (20%); scissor of CH₂ on C and N (15%)", "modes": 6, "harmonic_per_cm": {"r²SCAN+rVV10": 1477, "rev-vdW-DF2": 1433, "PBEsol": 1407}, "range_per_cm": [1454, 1507], "by_field_per_cm": {"normal": 1486, "in_plane": 1475}, "harmonic_with_D_per_cm": 1064, "normal_intensity_km_per_mol": {"r²SCAN+rVV10": 8.6, "rev-vdW-DF2": 8.9, "PBEsol": 20}, "in_plane_intensity_km_per_mol": {"PBEsol": 46}}, {"assignment": "scissor of CH₂ on C and N", "at": "C174 C198", "share_percent": 49, "mixed_with": "antisymmetric deformation of CH₃ on N (33%)", "modes": 2, "harmonic_per_cm": {"r²SCAN+rVV10": 1457, "rev-vdW-DF2": 1414, "PBEsol": 1388}, "harmonic_with_D_per_cm": 1051, "normal_intensity_km_per_mol": {"r²SCAN+rVV10": 0.8, "rev-vdW-DF2": 0.2, "PBEsol": 2.3}, "in_plane_intensity_km_per_mol": {"PBEsol": 8.8}}, {"assignment": "umbrella of CH₃ on N", "at": "C176 C188 C200", "modes": 3, "harmonic_per_cm": {"r²SCAN+rVV10": 1431, "rev-vdW-DF2": 1394, "PBEsol": 1368}, "range_per_cm": [1428, 1435], "normal_intensity_km_per_mol": {"r²SCAN+rVV10": 0.6, "rev-vdW-DF2": 0.5, "PBEsol": 0.5}, "in_plane_intensity_km_per_mol": {"PBEsol": 11}}, {"assignment": "wag of CH₂ on C and N", "at": "C186 C198", "share_percent": 49, "mixed_with": "umbrella of CH₃ on C (33%)", "modes": 2, "harmonic_per_cm": {"r²SCAN+rVV10": 1384, "rev-vdW-DF2": 1349, "PBEsol": 1332}, "range_per_cm": [1370, 1385], "normal_intensity_km_per_mol": {"r²SCAN+rVV10": 0.9, "rev-vdW-DF2": 2.5, "PBEsol": 0.4}, "in_plane_intensity_km_per_mol": {"PBEsol": 51}}, {"assignment": "umbrella of CH₃ on C", "at": "C173 C185 C197", "share_percent": 58, "mixed_with": "wag of CH₂ on C and N (34%)", "modes": 4, "harmonic_per_cm": {"r²SCAN+rVV10": 1376, "rev-vdW-DF2": 1340, "PBEsol": 1318}, "range_per_cm": [1365, 1378], "normal_intensity_km_per_mol": {"r²SCAN+rVV10": 11, "rev-vdW-DF2": 9.1, "PBEsol": 14}, "in_plane_intensity_km_per_mol": {"PBEsol": 44}}, {"assignment": "twist of CH₂ on C and N", "at": "C174 C186 C198", "share_percent": 66, "modes": 3, "harmonic_per_cm": {"r²SCAN+rVV10": 1318, "rev-vdW-DF2": 1277, "PBEsol": 1261}, "range_per_cm": [1292, 1336], "normal_intensity_km_per_mol": {"r²SCAN+rVV10": 3.1, "rev-vdW-DF2": 2.7, "PBEsol": 2.8}, "in_plane_intensity_km_per_mol": {"PBEsol": 15}}, {"assignment": "rock of CH₃ on N", "at": "C176 C188 C200", "share_percent": 38, "mixed_with": "rock of CH₃ on C (18%)", "modes": 3, "harmonic_per_cm": {"r²SCAN+rVV10": 1230, "rev-vdW-DF2": 1193, "PBEsol": 1189}, "range_per_cm": [1223, 1236], "by_field_per_cm": {"normal": 1235, "in_plane": 1230}, "normal_intensity_km_per_mol": {"r²SCAN+rVV10": 7.1, "rev-vdW-DF2": 6.5, "PBEsol": 5.0}, "in_plane_intensity_km_per_mol": {"PBEsol": 230}}, {"assignment": "N–C stretch of CH₂ on C and N", "at": "C174 C186 C198", "share_percent": 27, "mixed_with": "N–C stretch of CH₃ on N (22%)", "modes": 3, "harmonic_per_cm": {"r²SCAN+rVV10": 1158, "rev-vdW-DF2": 1129, "PBEsol": 1148}, "range_per_cm": [1154, 1165], "by_field_per_cm": {"normal": 1165, "in_plane": 1157}, "bond_Å": {"r²SCAN+rVV10": 1.452, "rev-vdW-DF2": 1.458, "PBEsol": 1.449}, "force_constant_eV_per_Å2": 18.4}, {"assignment": "bend of NH on two Si", "at": "N105", "share_percent": 69, "mixed_with": "antisymmetric Si–N stretch of NH on two Si (27%)", "modes": 1, "harmonic_per_cm": {"r²SCAN+rVV10": 1156, "rev-vdW-DF2": 1128, "PBEsol": 1114}, "harmonic_with_D_per_cm": 1045}, {"assignment": "N–C stretch of CH₃ on N", "at": "C188", "share_percent": 29, "mixed_with": "N–C stretch of CH₂ on C and N (22%)", "modes": 1, "harmonic_per_cm": {"r²SCAN+rVV10": 1131, "rev-vdW-DF2": 1104}, "normal_intensity_km_per_mol": {"r²SCAN+rVV10": 1.0, "rev-vdW-DF2": 1.3}, "bond_Å": {"r²SCAN+rVV10": 1.451, "rev-vdW-DF2": 1.456, "PBEsol": 1.446}, "force_constant_eV_per_Å2": 19.5}, {"assignment": "rock of CH₃ on N", "at": "C176 C188 C200", "share_percent": 55, "mixed_with": "rock of CH₃ on C (19%)", "modes": 5, "harmonic_per_cm": {"r²SCAN+rVV10": 1114, "rev-vdW-DF2": 1081, "PBEsol": 1068}, "range_per_cm": [1095, 1130], "harmonic_with_D_per_cm": 880, "normal_intensity_km_per_mol": {"r²SCAN+rVV10": 1.8, "rev-vdW-DF2": 1.5, "PBEsol": 2.9}}, {"assignment": "rock of CH₃ on C", "at": "C185", "share_percent": 44, "mixed_with": "rock of CH₃ on N (28%)", "modes": 1, "harmonic_per_cm": {"r²SCAN+rVV10": 1084, "rev-vdW-DF2": 1053}, "normal_intensity_km_per_mol": {"r²SCAN+rVV10": 0.0, "rev-vdW-DF2": 0.0}}, {"assignment": "C–C stretch of CH₃ on C", "at": "C173 C197", "share_percent": 36, "mixed_with": "rock of CH₃ on C (20%)", "modes": 2, "harmonic_per_cm": {"r²SCAN+rVV10": 1059, "rev-vdW-DF2": 1030, "PBEsol": 1035}, "bond_Å": {"r²SCAN+rVV10": 1.53, "rev-vdW-DF2": 1.535, "PBEsol": 1.528}, "force_constant_eV_per_Å2": 16.7}, {"assignment": "N–C stretch of CH₃ on N", "at": "C188", "share_percent": 40, "mixed_with": "C–C stretch of CH₃ on C (37%)", "modes": 1, "harmonic_per_cm": {"r²SCAN+rVV10": 1044, "rev-vdW-DF2": 1021}, "bond_Å": {"r²SCAN+rVV10": 1.451, "rev-vdW-DF2": 1.456, "PBEsol": 1.447}, "force_constant_eV_per_Å2": 19.5}, {"assignment": "N–C stretch of CH₃ on N", "at": "C176 C200", "share_percent": 40, "mixed_with": "C–C stretch of CH₃ on C (16%)", "modes": 2, "harmonic_per_cm": {"r²SCAN+rVV10": 1000, "rev-vdW-DF2": 976, "PBEsol": 990}, "range_per_cm": [995, 1006], "bond_Å": {"r²SCAN+rVV10": 1.457, "rev-vdW-DF2": 1.462, "PBEsol": 1.452}, "force_constant_eV_per_Å2": 18.8}, {"assignment": "bend of NH on Hf and Si", "at": "N134", "share_percent": 54, "modes": 1, "harmonic_per_cm": {"r²SCAN+rVV10": 977, "rev-vdW-DF2": 958, "PBEsol": 945}}, {"assignment": "twist of NH₂ on Hf and Si", "at": "N143", "share_percent": 47, "modes": 1, "harmonic_per_cm": {"r²SCAN+rVV10": 945, "rev-vdW-DF2": 925, "PBEsol": 917}}, {"assignment": "antisymmetric Si–N stretch of NH on two Si", "at": "N105", "share_percent": 45, "mixed_with": "rock of NH₂ on Si (17%)", "modes": 1, "harmonic_per_cm": {"r²SCAN+rVV10": 930, "rev-vdW-DF2": 907, "PBEsol": 904}, "normal_intensity_km_per_mol": {"r²SCAN+rVV10": 1.3, "rev-vdW-DF2": 2.2, "PBEsol": 9.6}, "bond_Å": {"r²SCAN+rVV10": 1.708, "rev-vdW-DF2": 1.716, "PBEsol": 1.714}, "force_constant_eV_per_Å2": 20.7}, {"assignment": "rock of NH₂ on Si", "at": "N152", "share_percent": 52, "modes": 1, "harmonic_per_cm": {"r²SCAN+rVV10": 926, "rev-vdW-DF2": 914, "PBEsol": 906}}, {"assignment": "N–C stretch of CH₂ on C and N", "at": "C174 C186", "share_percent": 24, "mixed_with": "C–C stretch of CH₃ on C (23%); rock of CH₃ on C (19%)", "modes": 1, "harmonic_per_cm": {"r²SCAN+rVV10": 889, "rev-vdW-DF2": 864, "PBEsol": 869}, "harmonic_with_D_per_cm": 727, "normal_intensity_km_per_mol": {"r²SCAN+rVV10": 0.4, "rev-vdW-DF2": 0.5, "PBEsol": 1.4}, "bond_Å": {"r²SCAN+rVV10": 1.452, "rev-vdW-DF2": 1.457, "PBEsol": 1.448}, "force_constant_eV_per_Å2": 18.6}, {"assignment": "rock of NH₂ on Si", "at": "N135", "share_percent": 74, "modes": 1, "harmonic_per_cm": {"r²SCAN+rVV10": 888, "rev-vdW-DF2": 869, "PBEsol": 862}, "harmonic_with_D_per_cm": 734}, {"assignment": "Si–N stretch of NH on Hf and Si", "at": "N134", "share_percent": 34, "modes": 1, "harmonic_per_cm": {"r²SCAN+rVV10": 886, "rev-vdW-DF2": 861, "PBEsol": 867}, "bond_Å": {"r²SCAN+rVV10": 1.704, "rev-vdW-DF2": 1.718, "PBEsol": 1.715}, "force_constant_eV_per_Å2": 20.8}, {"assignment": "C–C stretch of CH₃ on C", "at": "C173 C197", "share_percent": 22, "mixed_with": "N–C stretch of CH₂ on C and N (16%); Si–N stretch of NH on Hf and Si (16%)", "modes": 2, "harmonic_per_cm": {"r²SCAN+rVV10": 882, "rev-vdW-DF2": 858, "PBEsol": 862}, "range_per_cm": [879, 901], "harmonic_with_D_per_cm": 729, "bond_Å": {"r²SCAN+rVV10": 1.528, "rev-vdW-DF2": 1.534, "PBEsol": 1.526}, "force_constant_eV_per_Å2": 17.1}, {"assignment": "Si–N stretch of NH₂ on Si", "at": "N152 N153", "share_percent": 72, "modes": 2, "harmonic_per_cm": {"r²SCAN+rVV10": 859, "rev-vdW-DF2": 835, "PBEsol": 842}, "harmonic_with_D_per_cm": 818, "bond_Å": {"r²SCAN+rVV10": 1.716, "rev-vdW-DF2": 1.729, "PBEsol": 1.723}, "force_constant_eV_per_Å2": 21.3}, {"assignment": "wag of NH₂ on Hf and Si", "at": "N143", "share_percent": 66, "modes": 1, "harmonic_per_cm": {"r²SCAN+rVV10": 834, "rev-vdW-DF2": 822, "PBEsol": 803}}, {"assignment": "rock of NH₂ on Si", "at": "N153", "share_percent": 67, "modes": 1, "harmonic_per_cm": {"r²SCAN+rVV10": 829, "rev-vdW-DF2": 815, "PBEsol": 816}, "harmonic_with_D_per_cm": 676, "normal_intensity_km_per_mol": {"r²SCAN+rVV10": 0.3, "rev-vdW-DF2": 0.4, "PBEsol": 1.4}}, {"assignment": "Si–N stretch of NH₂ on Si", "at": "N135", "share_percent": 78, "mixed_with": "motion of the slab's own bonds (16%)", "coupling_percent": 4, "modes": 1, "harmonic_per_cm": {"r²SCAN+rVV10": 812, "rev-vdW-DF2": 784, "PBEsol": 792}, "harmonic_with_D_per_cm": 778, "bond_Å": {"r²SCAN+rVV10": 1.744, "rev-vdW-DF2": 1.758, "PBEsol": 1.754}, "force_constant_eV_per_Å2": 18.4}, {"assignment": "rock of CH₂ on C and N", "at": "C186", "share_percent": 45, "mixed_with": "rock of CH₃ on C (42%)", "modes": 1, "harmonic_per_cm": {"r²SCAN+rVV10": 803, "rev-vdW-DF2": 782, "PBEsol": 769}, "harmonic_with_D_per_cm": 589, "normal_intensity_km_per_mol": {"r²SCAN+rVV10": 0.1, "rev-vdW-DF2": 0.0, "PBEsol": 0.1}, "in_plane_intensity_km_per_mol": {"PBEsol": 0.1}}, {"assignment": "Si–N stretch of NH₂ on Hf and Si", "at": "N143", "share_percent": 78, "modes": 1, "harmonic_per_cm": {"r²SCAN+rVV10": 797, "rev-vdW-DF2": 770, "PBEsol": 778}, "harmonic_with_D_per_cm": 773, "bond_Å": {"r²SCAN+rVV10": 1.757, "rev-vdW-DF2": 1.77, "PBEsol": 1.764}, "force_constant_eV_per_Å2": 17.1}, {"assignment": "rock of CH₃ on C", "at": "C173 C197", "share_percent": 44, "mixed_with": "rock of CH₂ on C and N (41%)", "modes": 2, "harmonic_per_cm": {"r²SCAN+rVV10": 794, "rev-vdW-DF2": 771, "PBEsol": 759}, "harmonic_with_D_per_cm": 590, "normal_intensity_km_per_mol": {"r²SCAN+rVV10": 0.7, "rev-vdW-DF2": 26, "PBEsol": 1.5}}, {"assignment": "skeletal bend at N on two C and Hf", "at": "N175 N187 N199", "share_percent": 37, "mixed_with": "skeletal bend at Hf on five N (20%)", "modes": 3, "harmonic_per_cm": {"r²SCAN+rVV10": 432, "rev-vdW-DF2": 421, "PBEsol": 413}, "range_per_cm": [415, 440], "harmonic_with_D_per_cm": 381}], "strongest_left_out_for_their_coupling": ["skeletal bend at Si on four N", "Hf–N stretch of N on two C and Hf", "wag of NH₂ on Si", "torsion of NH₂ on Si", "bend of NH on Hf and Si", "symmetric Si–N stretch of NH on two Si"], "agreement": "rev-vdW-DF2's wavenumbers lie a mean 2.7% below r²SCAN+rVV10's, and it agrees on the order of 289 of 289 pairs of bands 20 to 200 cm⁻¹ apart. PBEsol's wavenumbers lie a mean 3.0% below r²SCAN+rVV10's, and it agrees on the order of 251 of 251 pairs of bands 20 to 200 cm⁻¹ apart."}, "difference_spectrum": {"about": "r²SCAN+rVV10's harmonic spectrum of the moving groups alone, after the step less before, for a field along the normal, with Gaussian lines 20 cm⁻¹ wide at half height. These are its largest peaks above 1030 cm⁻¹ that come from the bands given, each as the km/mol of one line of the same height. A band that only shifts makes a loss beside a gain, though one of the two can be too low or too weak to be listed. Gases aren't included. Nor are any groups that were held, whose intensities can change by as much or more, as an adsorbate screens or turns them.", "peaks": [{"per_cm": 3601, "mostly": "antisymmetric N–H stretch of weakly hydrogen-bonded NH₂ on Si"}, {"per_cm": 3567, "mostly": "antisymmetric N–H stretch of hydrogen-bonded NH₂ on Si"}, {"per_cm": 3385, "mostly": "N–H stretch of hydrogen-bonded NH₂ on Si"}, {"per_cm": 3095, "gain": 29, "mostly": "antisymmetric C–H stretch of CH₃ on C"}, {"per_cm": 3010, "gain": 25, "mostly": "symmetric C–H stretch of CH₃ on C"}, {"per_cm": 2987, "gain": 36, "mostly": "C–H stretch of CH₃ on N"}, {"per_cm": 2919, "gain": 100, "mostly": "symmetric C–H stretch of CH₃ on N"}, {"per_cm": 1562, "mostly": "scissor of NH₂ on Si"}, {"per_cm": 1536, "mostly": "scissor of NH₂ on Si"}, {"per_cm": 1493, "mostly": "antisymmetric deformation of CH₃ on C"}, {"per_cm": 1220, "mostly": "bend of NH on two Si"}, {"per_cm": 1159, "mostly": "bend of NH on two Si"}], "held_groups": "By PBEsol's forces in fields of ±0.1 V/Å, and with each bond as a local mode, the held bonds' stretches' summed normal intensity goes from 191 to 154 km/mol for 16 N–H."}, "run_times": ["r²SCAN+rVV10 relaxation in VASP, after a rough warm-up in PBEsol, 2 runs (159 to 195 atoms): 837 to 1,237 s each on 32 vCPUs (AMD EPYC).", "r²SCAN+rVV10 force constants and dipole derivatives by finite differences in VASP, after a rough warm-up in PBEsol, 24 runs (159 to 195 atoms): 1,017 to 10,717 s each on 32 vCPUs (AMD EPYC, Intel Xeon).", "rev-vdW-DF2 relaxation in VASP, after a rough warm-up in PBEsol, 2 runs (159 to 195 atoms): 1,133 to 2,796 s each on 16 vCPUs (AMD EPYC, Intel Xeon).", "rev-vdW-DF2 force constants and dipole derivatives by finite differences in VASP, after a rough warm-up in PBEsol, 18 runs (159 to 195 atoms): 921 to 13,352 s each on 16 vCPUs (AMD EPYC, Intel Xeon).", "PBEsol relaxation in VASP, after a rough warm-up in PBEsol, 2 runs (159 to 195 atoms): 748 to 1,966 s each on 16 vCPUs (AMD EPYC).", "PBEsol force constants and dipole derivatives by finite differences in VASP, after a rough warm-up in PBEsol, 18 runs (159 to 195 atoms): 555 to 6,081 s each on 16 vCPUs (AMD EPYC, Intel Xeon).", "PBEsol Born charges by perturbation theory in VASP, after a rough warm-up in PBEsol, 2 runs (159 to 195 atoms): 4,001 to 5,742 s each on 16 vCPUs (AMD EPYC).", "PBEsol forces in two fields along the normal in VASP, after a rough warm-up in PBEsol, 2 runs (159 to 195 atoms): 367 to 628 s each on 16 vCPUs (AMD EPYC)."]}